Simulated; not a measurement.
{"formula": "Na2ZnSiO4", "space_group": "Pc", "property": "second-order optical susceptibility", "method": {"name": "r²SCAN perturbation theory to third order, for the electrons at low frequency with the ions held", "program": "The DFT code for the response for the crystal's structure, with our own scripts for the figures over directions", "known_error": "In our tests on 17 crystals with gaps over 1.5 eV in r²SCAN, a main entry was typically 15% from the one measured with infrared light and at worst 3 times it, in NaNO₂, and small entries were far rougher."}, "notes": ["The response has local fields but no excitons, and keeps r²SCAN's own gap, which is about 4.0 eV on its k-mesh, though a mesh can miss the band edges.", "d is half of χ⁽²⁾, in Voigt's notation with x along a, y along b and z normal to both. Symmetry, and Kleinman's at low frequency, gives the entries that aren't listed, and all change sign in the inverted crystal.", "A powder's d is Kurtz and Perry's root mean square over orientations, which ignores phase matching. The largest d is a size, without its sign.", "Miller's ratio is the powder's d over the cube of the mean linear susceptibility.", "r²SCAN can make the gap of an oxide of Zn far too narrow and the electrons' response too large, as in our tests it made ZnO's d₃₃ three times what Zu et al. (arXiv:2304.14532) measured.", "The remaining notes are on the crystal's structure and ground state.", "The gap in r²SCAN is typically 20 to 30% too narrow, by our tests."], "structure": {"cell": {"a": 5.234, "b": 5.447, "c": 8.751, "beta": 126.93}, "sites": [["Na", "2a", 0, 0.1836, 0], ["Na", "2a", 0.2597, 0.3223, 0.7552], ["Zn", "2a", 0.496, 0.188, 0.5058], ["Si", "2a", 0.7392, 0.3128, 0.2532], ["O", "2a", 0.0711, 0.2092, 0.4471], ["O", "2a", 0.4563, 0.2896, 0.28], ["O", "2a", 0.6291, 0.1584, 0.0613], ["O", "2a", 0.7904, 0.3976, 0.7258]], "relaxed_in": "r²SCAN", "starting_structure": "a measured one from the Crystallography Open Database"}, "values": {"powder_d_pm_per_V": 0.23, "largest_d_with_pump_and_harmonic_polarised_alike_pm_per_V": 0.37, "light_polarised_for_that_d": "at θ = 61° from z and φ = 180° from x", "d_pm_per_V": {"d32": 0.25, "d31": -0.23, "d11": 0.16, "d12": 0.09, "d33": 0.07, "d13": 0.01}, "refractive_indices_for_light_polarised": {"at θ = 2° from z and φ = 0° from x": 1.615, "at θ = 88° from z and φ = 180° from x": 1.627, "along b": 1.635}, "miller_ratio_pm_per_V": 0.053}, "ground_state": {"method": "r²SCAN", "program": "dft", "energy_above_hull_meV_per_atom": 0, "magnetic_order": "none"}, "notes_on_the_results": {"notes": ["The structure was relaxed with older ones."]}, "run_times": {"this_property": ["r²SCAN DFPT Raman tensors and χ⁽²⁾ with their ground state (16 atoms, 3×3×3 k-mesh, further k-points of its own for the field's response): 76 s on 16 vCPUs (Intel Xeon)."]}}